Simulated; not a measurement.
{"formula": "Au8Sn2Si", "space_group": "C2/m", "property": "Bader charges", "method": {"name": "r²SCAN, with Bader's analysis of the density", "program": "our DFT code", "known_error": "In our tests on over 100 crystals, our DFT code's and VASP's mean charges of an element differed by 0.01 e in the median, and by about 0.3 e at most, in perchlorates, where our DFT code's match a calculation with all the electrons."}, "notes": ["Sites are numbered by element in the order of the structure's list, and are given only where an element's atoms differ by 0.05 e or more.", "A Bader charge is not an oxidation state: in a salt it's usually smaller, and in an alloy it also counts how the atoms share the space.", "Our own script averages the atoms' charges, and gives any maximum of the density on a bond between two like atoms of a non-metal or metalloid to those atoms.", "Electrons between the atoms, as in an electride, count as an atom's unless the density has a maximum there.", "The values leave out spin–orbit coupling."], "structure": {"cell": {"a": 18.243, "b": 4.2, "c": 5.58, "beta": 93.96}, "sites": [["Au", "4i", 0.0752, 0, 0.6229], ["Au", "4i", 0.1329, 0, 0.1323], ["Au", "4i", 0.2588, 0, 0.8298], ["Au", "4i", 0.4701, 0, 0.746], ["Sn", "4i", 0.323, 0, 0.4008], ["Si", "2a", 0, 0, 0]], "relaxed_in": "r²SCAN", "starting_structure": "a calculated one from the Alexandria database"}, "values": {"mean_charges_e": {"Au": -0.34, "Sn": 0.84, "Si": 1.07}, "charges_of_unlike_sites_e": {"Au1": -0.36, "Au2": -0.26, "Au3": -0.49, "Au4": -0.27}, "mean_basin_volumes_Å3": {"Au": 20.6, "Sn": 19.2, "Si": 10.3}}, "ground_state": {"method": "r²SCAN", "program": "our DFT code", "energy_above_hull_meV_per_atom": 46, "magnetic_order": "none"}, "run_times": {"this_property": ["Our DFT code, r²SCAN single point with Bader charges (11 atoms, 450 k-points): 19 s on 16 vCPUs (AMD EPYC)."]}}